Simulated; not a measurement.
{"material": "amorphous SiO₂/largely crystalline HfO₂ with an oxide layer of 75% Ta and 25% Li", "family": "dipole layers between amorphous silica and largely crystalline hafnia", "design": {"dopant": "Li", "codopant": "Ta", "share": 75}, "added_cations_1e14_per_cm2": {"Li": 1.81, "Ta": 5.44}, "method": "Learned potentials made this structure. NEP89 quenched the two films, and PET-MAD relaxed them, and then, with every mass set to 25 u, melted the middle of the stack at 5000 K, held it at 3200 K for 4.5 ps, cooled it to 1400 K in 9 ps and then to 100 K, and relaxed it. r²SCAN at 500 eV (PAW, Γ point, dipole correction) then relaxed it for up to 12 steps, towards 0.12 eV/Å. Atoms tagged 0 stayed where the potentials put them, and those tagged 2 moved as one body. The undoped stacks' and crystalline oxides' values were calculated beforehand in the DFT code, with the same PAW files. A threshold shift is the vacuum step of a blank, which is the same stack with a layer of HfO₂, less this stack's.", "check_against_measurements": "This method missed its check: for six elements, differences between mean shifts were 0.32 V off, where 0.25 was allowed and predicting no change gives 0.44. That supports a large change's direction, and not its size. The other quantities are unchecked. No measured shift was compared for Li.", "limits": "There is no silicon channel, gate metal or fixed charge, and the layer was put at the interface by hand. The potentials have no explicit long-range electrostatics. PET-MAD's energies favour large dipoles more than r²SCAN's do, so it probably exaggerates differences between layers. The slab's free faces can set its gap. The melt's height is fixed by an assumed volume for each oxide, which the added thickness mostly repeats.", "note": "This is one small glass. Its step scatters from glass to glass by 0.6 to 1.2 V, depending on the layer, so only the mean of many is a prediction. A state's shares are as the DFT code divides it among the atoms, and another division would give other shares.", "zero_of_the_shifts": "The blank only adds HfO₂ to HfO₂, which should shift nothing, yet its vacuum step lies 0.26 ± 0.05 V from that of the stack with no layer, for an unknown cause. So the zero of these shifts is unsure by about that much, and those from the blank were mostly more negative than the measured ones.", "threshold_shift_of_all_cells_V": {"mean": -0.517, "standard_error": 0.08, "cells": 126, "mean_from_the_stack_with_no_layer": -0.257}, "r2SCAN": {"vacuum_step_hafnia_less_silica_eV": -1.578, "slab_gap_eV": 4.004, "highest_filled_state_shares": {"O": 0.95, "Si": 0.0, "Hf": 0.05, "Ta": 0.0, "Li": 0.0}, "lowest_empty_state_shares": {"O": 0.38, "Si": 0.02, "Hf": 0.03, "Ta": 0.57, "Li": 0.0}, "threshold_shift_V": 0.239, "largest_force_left_eV_per_angstrom": 0.455, "dopants": {"Li": {"effective_coordination_number": 3.36, "oxygen_bond_angstrom": 1.925, "share_of_its_oxygens_on_Si": 0.14, "share_of_its_oxygens_on_Hf": 0.71}, "Ta": {"effective_coordination_number": 4.77, "oxygen_bond_angstrom": 1.929, "share_of_its_oxygens_on_Si": 0.38, "share_of_its_oxygens_on_Hf": 0.5}}, "Si_O_Si_bridges": 41, "oxygens_on_one_Si": 14, "O_O_bonds": 0}, "structure_from_the_learned_potentials": {"cell_angstrom": [10.5, 10.5, 30.0], "elements": "O Si O O O O Si O O O Si O O O Si O O Si O Si O Si O O O Si O Si Si O Si Si O O O O Si O O O O O Si O O O O O Si Si Si Si O O O O O O O O Si O O Si Si Si O O Si O Si O Hf O O O Hf Hf Hf O O O Hf Hf O O O Hf Hf O O Hf O O O O Hf O O Hf Hf Hf O O O O O O Hf O Hf O O O O O Hf O Hf Hf O Hf O Hf O O O O O O Hf O Hf O O O O O Hf Hf O O O O O O O Ta Ta O O O O Ta O O O O Ta O O Li O Li O O Ta Ta", "tags": "101011110110010110111010100010111101110000100001001010100100000101101100222222211122122112121111122112221122211121212121212121212211221212111211111111111111111111111111", "positions_angstrom": [[8.344, 3.346, 10.282], [9.276, 6.598, 9.117], [1.462, 10.484, 10.818], [2.996, 5.014, 5.4], [7.969, 4.533, 12.434], [7.462, 7.867, 15.16], [4.5, 8.759, 14.949], [0.309, 0.755, 13.062], [1.563, 6.036, 7.131], [8.519, 6.127, 10.461], [5.085, 1.839, 12.014], [9.256, 2.443, 7.685], [2.486, 1.594, 9.124], [9.249, 5.88, 16.267], [8.118, 1.306, 7.574], [9.306, 1.042, 10.943], [7.44, 4.77, 14.913], [5.619, 5.34, 8.671], [8.216, 9.734, 13.191], [2.92, 0.412, 10.171], [4.635, 3.33, 11.61], [3.418, 9.474, 7.654], [6.639, 1.582, 11.511], [8.483, 7.932, 8.599], [4.014, 0.833, 11.302], [4.455, 5.193, 6.103], [5.246, 6.572, 5.741], [1.819, 4.564, 6.467], [1.525, 2.854, 15.996], [4.248, 5.209, 7.761], [7.208, 9.263, 14.391], [1.106, 3.847, 10.492], [4.268, 7.14, 14.751], [10.45, 4.703, 11.236], [0.328, 7.123, 9.063], [6.291, 6.368, 13.225], [0.388, 1.041, 11.449], [3.868, 5.735, 12.468], [0.644, 3.569, 8.972], [4.739, 2.2, 7.817], [10.146, 8.079, 6.689], [4.772, 8.794, 7.078], [7.693, 5.63, 13.585], [6.522, 4.073, 8.152], [7.016, 1.912, 6.54], [3.622, 9.763, 9.257], [6.17, 6.789, 8.199], [4.846, 9.157, 16.471], [5.922, 2.996, 7.061], [5.887, 7.631, 6.825], [7.882, 1.795, 10.454], [8.675, 8.676, 7.173], [2.554, 4.56, 10.534], [8.685, 10.321, 7.222], [1.128, 2.462, 11.32], [0.257, 4.085, 6.364], [2.465, 3.141, 6.989], [1.818, 9.395, 16.659], [2.119, 8.528, 7.507], [7.323, 1.287, 8.988], [10.026, 3.853, 7.818], [3.101, 0.407, 6.921], [5.366, 3.873, 5.801], [4.023, 4.752, 11.191], [0.922, 7.451, 7.57], [8.83, 4.662, 11.108], [9.073, 6.516, 13.59], [9.201, 5.213, 8.218], [4.818, 5.964, 13.764], [5.146, 5.371, 10.197], [3.167, 1.871, 7.669], [7.318, 8.254, 6.335], [9.722, 2.398, 23.07], [8.368, 9.401, 24.531], [3.117, 5.897, 24.541], [8.367, 5.897, 24.532], [9.735, 5.896, 23.064], [7.066, 4.145, 24.17], [9.735, 9.399, 23.062], [9.541, 2.452, 20.919], [9.565, 4.218, 18.871], [6.346, 8.043, 19.748], [1.82, 7.647, 24.171], [7.072, 7.648, 24.162], [1.193, 7.359, 20.0], [8.309, 0.661, 22.58], [5.918, 2.4, 24.599], [5.646, 2.448, 18.954], [8.105, 7.577, 20.53], [3.059, 4.14, 22.59], [4.296, 4.149, 18.848], [1.813, 0.649, 24.178], [4.833, 4.521, 14.553], [3.972, 7.79, 18.691], [6.944, 5.81, 20.698], [4.171, 5.802, 20.863], [5.506, 9.326, 18.381], [0.665, 2.398, 24.6], [5.588, 4.145, 22.786], [8.121, 4.171, 20.38], [3.136, 4.02, 20.48], [4.483, 5.898, 23.068], [0.339, 4.145, 22.787], [5.927, 5.903, 24.59], [9.713, 0.853, 18.89], [1.394, 4.556, 19.648], [3.071, 7.65, 22.586], [5.587, 0.652, 22.786], [4.471, 2.399, 23.077], [1.921, 2.216, 20.395], [3.231, 0.523, 20.411], [0.254, 3.48, 15.273], [5.928, 9.396, 24.592], [1.917, 9.965, 19.432], [5.598, 7.649, 22.774], [4.307, 9.48, 21.001], [7.066, 0.65, 24.169], [6.763, 4.205, 18.806], [4.482, 9.399, 23.07], [8.572, 0.334, 17.253], [3.109, 2.4, 24.559], [2.092, 8.319, 18.4], [8.31, 4.139, 22.582], [0.359, 2.597, 19.247], [0.676, 5.901, 24.594], [7.041, 0.621, 18.776], [3.116, 9.401, 24.542], [4.421, 2.391, 20.794], [0.339, 0.652, 22.787], [3.058, 0.661, 22.591], [8.846, 3.725, 15.781], [8.548, 2.382, 14.131], [1.814, 4.145, 24.177], [8.359, 2.4, 24.55], [9.688, 8.394, 16.455], [0.35, 7.648, 22.777], [1.218, 6.536, 17.629], [8.322, 7.65, 22.577], [8.333, 0.81, 20.43], [5.54, 5.884, 19.229], [8.95, 9.406, 20.848], [0.675, 9.395, 24.593], [2.786, 3.891, 15.959], [9.521, 5.896, 20.921], [1.278, 6.374, 14.881], [2.379, 1.626, 15.204], [7.658, 0.026, 15.376], [8.036, 7.297, 16.956], [4.283, 2.842, 15.189], [4.914, 1.816, 13.659], [3.191, 9.549, 14.372], [7.462, 9.082, 17.596], [7.024, 2.414, 20.528], [10.244, 7.23, 14.937], [0.449, 8.914, 14.183], [6.386, 6.57, 17.492], [8.999, 7.049, 18.737], [8.275, 2.273, 16.943], [0.224, 6.016, 19.149], [5.215, 2.433, 16.669], [5.672, 9.283, 13.945], [3.56, 7.701, 20.804], [4.51, 0.615, 18.794], [2.361, 5.749, 16.175], [10.214, 0.572, 15.687], [1.184, 2.406, 17.484], [9.164, 0.695, 14.087], [1.552, 10.159, 15.057]]}, "structure_after_r2SCAN": {"cell_angstrom": [10.5, 10.5, 30.0], "elements": "O Si O O O O Si O O O Si O O O Si O O Si O Si O Si O O O Si O Si Si O Si Si O O O O Si O O O O O Si O O O O O Si Si Si Si O O O O O O O O Si O O Si Si Si O O Si O Si O Hf O O O Hf Hf Hf O O O Hf Hf O O O Hf Hf O O Hf O O O O Hf O O Hf Hf Hf O O O O O O Hf O Hf O O O O O Hf O Hf Hf O Hf O Hf O O O O O O Hf O Hf O O O O O Hf Hf O O O O O O O Ta Ta O O O O Ta O O O O Ta O O Li O Li O O Ta Ta", "tags": "101011110110010110111010100010111101110000100001001010100100000101101100222222211122122112121111122112221122211121212121212121212211221212111211111111111111111111111111", "positions_angstrom": [[8.348, 3.327, 10.342], [9.276, 6.598, 9.117], [1.44, 10.442, 10.77], [2.996, 5.014, 5.4], [8.177, 4.448, 12.564], [7.688, 7.412, 15.692], [4.663, 8.29, 15.57], [0.147, 0.498, 12.968], [1.563, 6.036, 7.131], [8.54, 6.096, 10.478], [5.116, 1.735, 11.983], [9.256, 2.443, 7.685], [2.486, 1.594, 9.124], [9.475, 5.612, 16.611], [8.118, 1.306, 7.574], [9.298, 0.951, 10.79], [7.751, 4.359, 15.115], [5.619, 5.34, 8.671], [8.337, 9.207, 13.663], [2.891, 0.392, 10.155], [4.739, 3.266, 11.663], [3.418, 9.474, 7.654], [6.664, 1.489, 11.493], [8.483, 7.932, 8.599], [3.994, 0.808, 11.264], [4.455, 5.193, 6.103], [5.246, 6.572, 5.741], [1.819, 4.564, 6.467], [1.75, 2.498, 16.398], [4.248, 5.209, 7.761], [7.385, 8.812, 14.942], [1.123, 3.783, 10.514], [4.436, 6.726, 15.098], [10.502, 4.707, 11.223], [0.328, 7.123, 9.063], [6.525, 6.139, 13.585], [0.316, 0.944, 11.414], [4.102, 5.634, 12.605], [0.644, 3.569, 8.972], [4.739, 2.2, 7.817], [10.146, 8.079, 6.689], [4.772, 8.794, 7.078], [7.932, 5.36, 13.871], [6.522, 4.073, 8.152], [7.016, 1.912, 6.54], [3.622, 9.763, 9.257], [6.17, 6.789, 8.199], [4.963, 8.521, 17.138], [5.922, 2.996, 7.061], [5.887, 7.631, 6.825], [7.896, 1.76, 10.448], [8.675, 8.676, 7.173], [2.598, 4.455, 10.682], [8.685, 10.321, 7.222], [1.027, 2.395, 11.348], [0.257, 4.085, 6.364], [2.465, 3.141, 6.989], [1.962, 9.09, 17.421], [2.119, 8.528, 7.507], [7.323, 1.287, 8.988], [10.026, 3.853, 7.818], [3.101, 0.407, 6.921], [5.366, 3.873, 5.801], [4.101, 4.683, 11.276], [0.922, 7.451, 7.57], [8.882, 4.64, 11.15], [9.286, 6.281, 13.955], [9.201, 5.213, 8.218], [5.012, 5.699, 13.957], [5.137, 5.332, 10.201], [3.167, 1.871, 7.669], [7.318, 8.254, 6.335], [10.304, 1.833, 23.616], [8.949, 8.836, 25.077], [3.698, 5.332, 25.087], [8.948, 5.332, 25.078], [10.316, 5.331, 23.61], [7.647, 3.58, 24.716], [10.316, 8.834, 23.608], [10.143, 1.889, 21.454], [10.056, 3.662, 19.407], [6.814, 7.374, 20.263], [2.402, 7.082, 24.717], [7.653, 7.083, 24.708], [1.421, 6.896, 20.465], [8.89, 0.096, 23.126], [6.499, 1.834, 25.145], [6.226, 1.829, 19.771], [8.599, 6.994, 21.068], [3.64, 3.575, 23.136], [4.837, 3.498, 19.446], [2.394, 0.084, 24.724], [5.01, 4.207, 14.599], [4.292, 7.287, 19.364], [7.479, 5.222, 21.311], [4.705, 5.235, 21.408], [5.782, 8.737, 19.06], [1.246, 1.833, 25.146], [6.169, 3.58, 23.332], [8.691, 3.61, 20.989], [3.622, 3.48, 21.018], [5.064, 5.333, 23.614], [0.92, 3.58, 23.334], [6.508, 5.338, 25.136], [10.152, 0.408, 19.301], [1.905, 4.081, 20.173], [3.652, 7.085, 23.132], [6.168, 0.087, 23.332], [5.052, 1.834, 23.623], [2.47, 1.695, 20.829], [3.719, -0.011, 20.993], [0.372, 3.118, 15.878], [6.509, 8.831, 25.138], [2.36, 9.407, 20.159], [6.179, 7.084, 23.32], [4.944, 8.97, 21.469], [7.647, 0.085, 24.715], [7.299, 3.576, 19.458], [5.063, 8.834, 23.616], [8.863, -0.168, 17.714], [3.69, 1.836, 25.105], [2.442, 7.83, 18.994], [8.891, 3.574, 23.128], [0.868, 2.072, 19.703], [1.257, 5.336, 25.141], [7.512, 0.09, 19.471], [3.698, 8.836, 25.088], [4.956, 1.832, 21.438], [0.92, 0.087, 23.333], [3.639, 0.096, 23.137], [8.909, 3.058, 16.03], [8.764, 1.756, 14.526], [2.395, 3.58, 24.723], [8.94, 1.834, 25.096], [9.853, 8.138, 16.996], [0.931, 7.083, 23.323], [1.633, 6.035, 18.106], [8.904, 7.085, 23.123], [8.918, 0.241, 20.961], [6.087, 5.234, 19.819], [9.458, 8.83, 21.349], [1.256, 8.83, 25.139], [2.952, 3.553, 16.092], [10.03, 5.328, 21.446], [1.453, 6.385, 15.326], [2.452, 1.209, 15.543], [7.982, -0.474, 15.873], [8.281, 6.839, 17.518], [4.42, 2.516, 15.177], [4.934, 1.544, 13.588], [3.325, 9.096, 15.078], [7.625, 8.614, 18.099], [7.598, 1.845, 21.26], [10.32, 7.018, 15.396], [0.451, 8.897, 14.684], [6.719, 5.932, 18.012], [9.359, 6.456, 19.214], [8.406, 1.747, 17.418], [0.646, 5.443, 19.587], [5.489, 2.026, 16.449], [5.827, 8.936, 14.632], [4.215, 7.166, 21.343], [4.951, 0.146, 19.339], [2.568, 5.413, 16.394], [10.462, 0.31, 16.171], [1.681, 2.038, 17.927], [9.498, 0.06, 14.43], [1.76, 9.821, 15.792]]}, "run_times": ["melt and quench of 2 cells with the learned potential PET-MAD, 64 runs (168 atoms): 2,199 to 11,601 s each on 4 vCPUs (AMD EPYC, Intel Xeon).", "r²SCAN relaxation, 127 runs (168 atoms): 124 to 690 s each on 16 vCPUs (AMD EPYC, Intel Xeon).", "HSE06 single point, 4 runs (168 atoms): 436 to 1,161 s each on 16 vCPUs (AMD EPYC, Intel Xeon)."]}